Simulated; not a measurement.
{"property": "core-level binding energies and their shifts (XPS)", "surface": "bare Si₀.₅Ge₀.₅(100), with buckled dimers (p(2×2))", "species": "GaMe3 (trimethylgallium), after a reaction on the surface. It is split into C2H6Ga (bonded to the surface's Ge) and CH3 (bonded to the surface's Si). Within the adsorbate 1 Ga–C bond opened.", "structure_from": "r²SCAN+rVV10 in our DFT code relaxed it, after a search with a learned potential. That search was for the whole adsorbate and met this product on the way, so other products may lie lower, and the barrier to it wasn't calculated. In that functional it lies at -2.60 eV from the clean slab and the free adsorbate.", "series": ["Core levels of the products of the adsorption of the compounds MMe3 on bare Si₀.₅Ge₀.₅(100), with buckled dimers (p(2×2)), changing the central atom M", "Core levels of the products of the adsorption of GaMe3 on the bare (100) faces of group IV, changing the crystal", "Core levels of the products of the adsorption of GaMe3 on Si₀.₅Ge₀.₅(100), changing how the surface is ended"], "slab": "The slab was cut from the bulk crystal, with 7 atomic layers and an H-capped back. The lowest 2 layers and their H are held. Here its cell has 28 Si, 28 Ge, 25 H, Ga and 3 C in all, on 1.22 nm², which makes 0.82 of the added species per nm². The alloy is one random arrangement, with each layer half Ge and every dimer Si–Ge, whereas Ge gathers at a real face.", "definition": "A binding energy is the energy that takes one electron out of that atom's core shell, with the other electrons relaxed and the nuclei held, as in the main line of an X-ray photoelectron spectrum (XPS). It counts from the clean face's vacuum level, with the substrate's own lines held where they are on the clean face, as spectra are aligned in practice. A measured spectrum counts from the sample's Fermi level, and so lies several eV lower, so it's the distances between the lines here, the substrate's included, that compare with one. A shift is this line less the other, so that a positive one is a higher binding energy. Its initial-state part is the change in the depth of the shell's Kohn–Sham level without a hole, and its final-state part is the rest, which is negative where the hole is better screened. Satellites, multiplets and vibrations are left out.", "method": "Plane-wave PAW DFT in VASP 6.6.1, in r²SCAN, HSE06 and PBEsol, all on that one structure, with a cutoff of 450 eV, real-space projectors, Gaussian smearing of 0.05 eV, a shifted 2×2 mesh, and the Coulomb kernel cut off across the vacuum. The PAW files are Si_GW, Ge_d, H, Ga_d and C. Each energy is the difference of two self-consistent total energies, with and without the hole (ΔSCF). The hole is spherical and has no spin, and the rest of the core is frozen. The runs have no spin. The electron leaves the slab. Our own classical correction turns the thin slab, with a hole in every cell, into a thick solid with one hole. It treats the hole as a charge in a layered dielectric (after Komsa and Pasquarello, Phys. Rev. Lett. 110, 095505, 2013), whose permittivity is the slab's own answer to a field in r²SCAN. With a hole the bands' fillings are held, with few or no empty bands, so VASP's warnings of too few bands and of their order are expected. The energy is minimised until a step gains under 3 meV, or for at most 16 steps (twice, if those still gain over 30), in PBEsol from the ground state's orbitals, and then in each other functional from the last one's. That aims at the state which grows out of the ground state, though where the hole pulls an empty level down, electrons can drift into it. Ge's 3d shell is in the valence, so a hole in its 3p shell stands in for one in 3d. HSE06 took one point of that mesh, plus r²SCAN's change from there to the whole mesh. Charges are Bader's, from critic2, and count the hole's own. They're only a rough guide to a shift, since a hole makes its atom's basin swell, and the border between two atoms of one element moves easily. So a species' gain of Bader electrons overstates what the hole draws from the slab, most of all where its atom is bonded to the surface. A bond here is a distance within about 0.4 Å of the sum of two covalent radii.", "scale": "The calculation gives only differences, so each functional is made to match one measured line of each element, which no shift depends on: Ga 2p3/2 at 1116.4 eV from the Fermi level in gallium (as given by the X-Ray Data Booklet), with HSE06 made to match r²SCAN on GaMe3 gas instead; C 1s at 290.84 eV in CH4 gas (as given by Wang and Chong, 2025); Ge 3d5/2 at 36.85 eV in GeH4 gas (our estimate from the unresolved doublet's 36.9 eV in Perry and Jolly, 1973, on a later calibration); Si 2p3/2 at 107.1 eV in SiH4 gas (our estimate from the 107.3 eV that Ozaki et al., 2016 give for Si 2p, which we take for the doublet's centre). ", "known_errors": "Our lab check was on bare and ended faces of Si, Ge, diamond and SiC, small organic molecules on Si and Ge, and bare III–V faces. r²SCAN missed 31 measured shifts between two lines of one element in one sample by 0.12 eV on average, or 25% of their mean size (HSE06 by 0.12 eV and PBEsol by 0.14 eV), and by 0.6 at most, and had the right sign in 24 of the 25 of 0.2 eV or more. It missed 6 distances between lines of unlike elements by 0.17 eV on average, or 0.06% (HSE06 by 0.16 eV and PBEsol by 0.24 eV), and by 0.3 at most. In a change of those from one species or surface to another it missed by 0.23 eV, or 25% of the changes' mean size. That met our own marks. It had no case like this one, with such a species on this sort of substrate, so these values' errors may be larger. The scale of Ga is set in a metallic crystal, and carries over to other materials less well. On such scales r²SCAN's binding energies of gases were off from measurements by -0.1 to +0.1 eV for Sn, -1.2 to -0.3 eV for Ti, -1.1 to -0.3 eV for Cr, +0.3 to +0.4 eV for Fe and +0.2 to +0.9 eV for Co (at most 0.3%), and no other element was tested. A distance between such a line and another element's has that error too, and shifts between like compounds should be surer. On the molecules by which we chose the PAW files, r²SCAN's shifts differed on average from those of all-electron PySCF, whose whole core relaxes, by 0.04 eV for Ga (2%; 4 molecules; 0.29 eV in the final-state part alone), 0.05 eV for C (1%; 10 molecules; 0.03 eV in the final-state part alone), 0.04 eV for Ge (1%; 5 molecules; 0.10 eV in the final-state part alone) and 0.18 eV for Si (7%; 6 molecules; 0.11 eV in the final-state part alone). In tests on a few insulators and semiconductors, a line moved by 0.03 eV on average and 0.16 at most with the holes twice as far apart, at the same coverage (21 holes, in PBEsol); by 0.03 eV on average and 0.10 at most with a thicker slab (9 holes, in PBEsol); by 0.01 eV on average and 0.08 at most with a finer k-mesh (15 holes, in PBEsol); by 0.03 eV on average and 0.13 at most with a cutoff of 600 eV and exact projectors (9 holes, in r²SCAN). Between our thin slabs of one compound, the distance of the substrate's own lines from each other varies by up to about 0.4 eV (0.7 in SrTiO₃). No shift of a surface species from a free molecule was checked against measurements, and such a one also has the error of the face's vacuum level. The lines are for this coverage, and include the field of the species in the other cells. In three PBEsol tests outside metals, a quarter of the coverage moved a line by 0.14 to 0.37 eV, or 14 to 27% of the species' change to the vacuum level. A line also depends on its structure: bonds 0.02 Å shorter moved one molecule's Hf 4f by 0.22 eV.", "substrate": {"about": "Its own lines are of a hole on one atom near the clean slab's middle, which is only 4 Å under its outermost atoms, moved by their initial-state shifts to the mean of that element's atoms there.", "binding_energy_eV": {"Si 2p3/2": {"r²SCAN": 104.21, "HSE06": 104.23, "PBEsol": 104.29}, "Ge 3d5/2": {"r²SCAN": 33.92, "HSE06": 33.94, "PBEsol": 33.93}}, "standard_deviation_of_those_atoms'_levels_in_r²SCAN_eV": {"Si": 0.13, "Ge": 0.08}, "electronic_permittivity_in_the_slab's_middle_in_r²SCAN": 13.7, "change_of_the_vacuum_level_from_the_clean_face's_in_r²SCAN_eV": -0.54}, "lines": [{"line": "Ga 2p3/2", "atom": "Ga1", "which_is": "Ga in C2H6Ga, bonded to 2 C, and to Ge of the surface", "atoms_like_it_with_itself": 1, "bond_lengths_ang": {"C": [1.96, 1.96], "surface Ge": [2.41]}, "height_over_the_clean_face's_outermost_heavy_atom_ang": 1.5, "binding_energy_eV": {"r²SCAN": 1122.05, "HSE06": 1122.06, "PBEsol": 1121.86}, "shifts": [{"from": "free GaMe3's Ga bonded to 3 C", "eV": {"r²SCAN": -1.11, "HSE06": -1.1, "PBEsol": -1.22}, "initial-state_part_in_r²SCAN_eV": 1.28, "final-state_part_in_r²SCAN_eV": -2.39}], "in_r²SCAN": {"bader_charge_without_and_with_the_hole_e": [0.99, 1.02], "species'_gain_of_bader_electrons_with_the_hole": 0.64, "correction_for_the_hole's_images_already_included_eV": 2.56}}, {"line": "C 1s", "atom": "C2", "which_is": "C in CH3, bonded to 3 H, and to Si of the surface", "atoms_like_it_with_itself": 1, "bond_lengths_ang": {"H": [1.09, 1.09, 1.09], "surface Si": [1.88]}, "height_over_the_clean_face's_outermost_heavy_atom_ang": 1.4, "binding_energy_eV": {"r²SCAN": 288.81, "HSE06": 288.78, "PBEsol": 288.8}, "shifts": [{"from": "free GaMe3's C bonded to 3 H and Ga", "eV": {"r²SCAN": -0.77, "HSE06": -0.81, "PBEsol": -0.87}, "initial-state_part_in_r²SCAN_eV": 1.05, "final-state_part_in_r²SCAN_eV": -1.82}], "in_r²SCAN": {"bader_charge_without_and_with_the_hole_e": [-0.73, -1.36], "species'_gain_of_bader_electrons_with_the_hole": 0.23, "correction_for_the_hole's_images_already_included_eV": 2.6}}, {"line": "C 1s", "atom": "C3", "which_is": "C in C2H6Ga, bonded to 3 H and Ga", "atoms_like_it_with_itself": 2, "bond_lengths_ang": {"H": [1.09, 1.09, 1.09], "Ga": [1.96]}, "height_over_the_clean_face's_outermost_heavy_atom_ang": 2.7, "binding_energy_eV": {"r²SCAN": 288.78, "HSE06": 288.77, "PBEsol": 288.79}, "shifts": [{"from": "free GaMe3's C bonded to 3 H and Ga", "eV": {"r²SCAN": -0.8, "HSE06": -0.83, "PBEsol": -0.89}, "initial-state_part_in_r²SCAN_eV": 0.97, "final-state_part_in_r²SCAN_eV": -1.77}], "in_r²SCAN": {"bader_charge_without_and_with_the_hole_e": [-0.44, -1.24], "species'_gain_of_bader_electrons_with_the_hole": 0.35, "range_of_the_like_atoms'_initial-state_shifts_from_this_one_eV": [0.0, 0.06], "correction_for_the_hole's_images_already_included_eV": 2.86}}, {"line": "Ge 3d5/2", "atom": "Ge4", "which_is": "surface Ge bonded to 3 Si, and to Ga of the species", "atoms_like_it_with_itself": 1, "bond_lengths_ang": {"Si": [2.41, 2.45, 2.46], "species Ga": [2.41]}, "height_over_the_clean_face's_outermost_heavy_atom_ang": -0.3, "binding_energy_eV": {"r²SCAN": 33.81, "HSE06": 33.87, "PBEsol": 33.84}, "shifts": [{"from": "the substrate's own line", "eV": {"r²SCAN": -0.1, "HSE06": -0.07, "PBEsol": -0.08}, "initial-state_part_in_r²SCAN_eV": -0.17, "final-state_part_in_r²SCAN_eV": 0.07}], "in_r²SCAN": {"bader_charge_without_and_with_the_hole_e": [-0.36, -0.93], "correction_for_the_hole's_images_already_included_eV": 2.35}}, {"line": "Si 2p3/2", "atom": "Si5", "which_is": "surface Si bonded to 3 Ge, and to C of the species", "atoms_like_it_with_itself": 1, "bond_lengths_ang": {"Ge": [2.4, 2.4, 2.45], "species C": [1.88]}, "height_over_the_clean_face's_outermost_heavy_atom_ang": -0.4, "binding_energy_eV": {"r²SCAN": 104.32, "HSE06": 104.33, "PBEsol": 104.39}, "shifts": [{"from": "the substrate's own line", "eV": {"r²SCAN": 0.11, "HSE06": 0.11, "PBEsol": 0.09}, "initial-state_part_in_r²SCAN_eV": -0.06, "final-state_part_in_r²SCAN_eV": 0.17}], "in_r²SCAN": {"bader_charge_without_and_with_the_hole_e": [1.05, 0.02], "correction_for_the_hole's_images_already_included_eV": 2.33}}], "agreement_of_the_functionals": {"shifts_whose_sign_they_agree_on": 3, "shifts_whose_sign_they_disagree_on": 0, "other_shifts_within_0.1_eV_of_zero_in_one_or_more": 2, "their_mean_span": "0.07 eV, or 12% of the shifts' mean size"}, "clean_face's_top_atoms'_binding_energies_in_r²SCAN_eV": ["Ge bonded to Si and 2 Ge, 0.0 Å deep: 33.40", "Si bonded to 3 Ge, 0.9 Å deep: 104.36", "Ge bonded to 2 Si and Ge, 0.0 Å deep: 33.38", "Ge bonded to 3 Si, 0.1 Å deep: 33.32", "Si bonded to Si and 2 Ge, 0.9 Å deep: 104.31", "Si bonded to 2 Si and Ge, 0.9 Å deep: 104.28", "Ge bonded to Si and 3 Ge, 1.5 Å deep: 33.81", "Si bonded to Si and 3 Ge, 1.6 Å deep: 104.17"], "structure": {"about": "In Å, with z along the outward normal. The atoms with lines are numbered, and the rest of the species and the slab's nearest atoms follow.", "cell_ang": [[11.067, 0.0, 0.0], [0.0, 11.067, 0.0], [0.0, 0.0, 24.0]], "atoms": ["Ga1 0.00 0.00 0.00", "C2 3.71 -2.59 -0.13", "C3 -0.41 -1.53 1.15", "Ge4 1.52 -0.36 -1.84", "Si5 3.27 -2.08 -1.89", "H -1.49 -1.62 1.30", "H 0.05 -1.36 2.13", "H -0.02 -2.47 0.76", "C -0.95 1.71 0.17", "H -1.98 1.56 -0.16", "H -0.49 2.50 -0.43", "H -0.98 2.03 1.21", "H 4.09 -1.73 0.43", "H 2.84 -3.00 0.39", "H 4.49 -3.36 -0.15", "Ge 2.29 -3.88 -3.15", "Ge 5.08 -1.03 -3.06", "Si 2.40 1.49 -3.11", "Si -0.30 -1.24 -3.23", "Si -2.48 -7.42 -2.38", "Ge -0.37 -6.58 -3.04", "Si -3.28 -9.44 -3.18", "Ge 0.59 -4.82 -1.52", "Ge 6.13 0.72 -1.58", "Si -1.10 -3.28 -2.38"]}, "run_times": ["the ground state of a slab in VASP, in PBEsol and then r²SCAN, with its answer to a field (85 atoms): 1,142 s on 16 vCPUs (AMD EPYC).", "the ground state of a slab in VASP, in PBEsol and then r²SCAN and then HSE06 (85 atoms): 1,223 s on 16 vCPUs (AMD EPYC).", "a core hole of a slab in VASP, in PBEsol and then r²SCAN, 5 runs (85 atoms): 347 to 573 s each on 16 vCPUs (AMD EPYC).", "a core hole of a slab in VASP, in PBEsol and then r²SCAN and then HSE06, 5 runs (85 atoms): 738 to 1,001 s each on 16 vCPUs (AMD EPYC, Intel Xeon)."]}